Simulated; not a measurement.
{"molecule": "As(NMe2)3", "what": "How tris(dimethylamino)arsine ionises, takes up an electron and breaks into ions, in the gas", "formula": "C6H18AsN3", "ligands": {"NMe2": "dimethylamido"}, "about": "Each species is calculated as one molecule in vacuum, in its lowest form found. Molecules are chosen to fill series, and some have never been made.", "series": ["The ions of M(NMe2)3, in the gas", "The ions of AsX3, in the gas", "The ions of AsH₃₋ₙ(NMe2)ₙ, in the gas", "The ions of As(NMe2)ₙ, in the gas", "Ions by the loss of NMe2 from M(NMe2)3, in the gas", "Ions by the loss of X from AsX3, in the gas", "Ions by the loss of NMe2 from As(NMe2)ₙ, in the gas"], "method": {"program": "PySCF 2.15.1, with density fitting. Our own code converges most of its orbitals, by direct minimisation, moves the atoms, and does some of its sums in a faster order.", "structures": "Relaxed in ωB97X-D3(BJ) and def2-TZVP (def2-SVP on C and H past 12 atoms), with core potentials beyond Kr, and with diffuse s and p functions for an anion. Differences of its forces gave the harmonic vibrations. Hirshfeld's charges and spins rest on spherical, spin-restricted Hartree–Fock atoms in their ground configurations, with fractional fillings.", "search": "A neutral's shapes, conformers and spins were searched with the learned potential OrbMol-v2, and then with DFT. Each ion was relaxed in its likely spins, first in def2-SVP, from the neutral's structure, from forms that the potential proposed and, with up to 8 atoms, from stretched and bent ones. NMe2⁺ also started with a hydrogen moved on to the radical's N, O or S. An ion is given in the lowest form that any start reached, even if its bonds changed. Other isomers weren't searched for, and may lie lower.", "energies": "Differences of single points on those structures, with all electrons and scalar relativity (X2C), in x2c-TZVPPall with diffuse s, p and d functions (on H, x2c-TZVPall with a diffuse s). Each electronic state is the lowest found in ωB97X-D3(BJ), and the other methods start from it. Open shells are unrestricted, and so is a singlet where that was found to lower it. The main method is ωB97M-V, whose VV10 term is added after convergence, and B2GP-PLYP is a double hybrid. Each species has the spin that is lowest in ωB97M-V, unless all three other functionals put another lower. PBE0, and r²SCAN more so, tend to spread a hole or an extra electron too widely, which makes such ions too stable. An anion counts only if it holds its electron, in ωB97M-V and at its own structure, since the energy of one that doesn't depends on the basis.", "CCSD(T)": "On BHandHLYP's determinant of the same state, in x2c-QZVPPall with diffuse s to f functions (on H, x2c-TZVPPall with diffuse s and p). The empty orbitals are cut to the natural ones with fillings over about 10⁻⁴, and MP2 adds the rest. The valence is correlated, with the outer core of groups 1 to 12 and the filled d shell of groups 13 and 14. It isn't extrapolated to a complete basis.", "shared_terms": "Every method's value includes the same spin–orbit shift, from two-component X2C with Boettger's screening, in a split-valence basis, with 30% exact and 70% non-collinear Slater exchange, whose spin part is scaled where a transition metal's spin would otherwise change. In tests that scaling itself lowered a state by up to 0.14 eV (2% of an ionisation energy), and which states had it isn't recorded. The shift can also miss much of a degenerate level's lowering, which matters most in small radicals of heavy metals. Adiabatic values and thresholds are for 0 K, with the same unscaled zero-point energies. Vertical ones have none. An affinity is positive where the anion lies below the neutral.", "neutrals_whose_search_was_refined_in_PBE0-D3(BJ)_in_dft": ["As(NMe2)3", "As(NMe2)2", "NMe2"]}, "checks_against_measurements": ["On 58 measured vertical ionisation energies of main-group molecules (all closed-shell, and mostly halides, hydrides and organics), ωB97M-V is off by a mean of 0.14 eV (1.3%), which passes the limit of 3% that was set beforehand, as do its trends. It had no case like this one, so this counts as unchecked.", "On 34 measured adiabatic ionisation energies of main-group molecules (mostly small hydrides, halides and alkyls, and none of Ga, In, Sn or Zn), ωB97M-V is off by a mean of 0.16 eV (1.6%), which passes the limit of 3% that was set beforehand, as do its trends. It had no case like this one, so this counts as unchecked.", "On 16 measured thresholds of dissociative ionisation (of halomethanes, three hydrides and three carbonyls), ωB97M-V is off by a mean of 0.25 eV (2.1%), which passes the limit of 3% that was set beforehand, as do its trends. It had no case like this one, so this counts as unchecked.", "Vertical affinities and the other thresholds have no check of their own."], "check_of_the_search": "120 of these molecules, of up to 25 atoms, were drawn at random and calculated again from other starts, with twice the search. Of 63 main-group ones, 59 kept their ionisation energies and adiabatic affinity within 0.05 eV (about 0.5% of an ionisation energy), and in 1 a value changed by over 0.2 eV or only one search found the ion. Of 57 with a transition metal, 54 kept their ionisation energies and adiabatic affinity within 0.05 eV (about 0.5% of an ionisation energy), and in none a value changed by over 0.2 eV or only one search found the ion.", "check_in_a_second_code": "Psi4 1.11 repeated ωB97M-V's single points for 56 small molecules drawn at random, from its own first guess and with no search for the electronic state. Of 99 adiabatic ionisation energies and affinities, 88 agree within 0.02 eV (about 0.2% of an ionisation energy, or 1% of an affinity), and 9 differ by over 0.1 eV. In 8 of those Psi4's total energies are the higher, as they would be if it stopped in a higher state. The median difference is 0.3 meV. ", "ionisation": {"vertical_ionisation_energy": {"eV": {"ωB97M-V": 7.66, "PBE0-D3(BJ)": 7.29, "r²SCAN-D4": 7.04, "B2GP-PLYP-D3(BJ)": 7.47, "CCSD(T)": 7.61}, "agreement": "They agree on its sign, and span 0.62 eV (8% of ωB97M-V's).", "of_which_eV": {"spin–orbit": 0.0}}, "adiabatic_ionisation_energy": {"eV": {"ωB97M-V": 7.27, "PBE0-D3(BJ)": 6.97, "r²SCAN-D4": 6.8, "B2GP-PLYP-D3(BJ)": 7.08}, "agreement": "They agree on its sign, and span 0.47 eV (6% of ωB97M-V's).", "no_value": {"CCSD(T)": "Its run crashed, or ran out of time or memory."}, "of_which_eV": {"zero-point": 0.01, "spin–orbit": 0.0}}, "the_ion's_relaxation_from_the_neutral's_structure_in_ωB97M-V_eV": -0.4, "the_orbital_that_is_emptied_in_ωB97M-V": {"percent_on": {"N 2p": 78, "H 1s": 18}, "rms_radius_Å": 2.2, "without_that_electron_it_is_a": "doublet"}}, "attachment": {"notes": ["At the neutral's structure, As(NMe2)3⁻ isn't bound in these calculations, so no vertical affinity is given.", "No form of As(NMe2)3⁻ was found that holds its electron and lies less than 1 eV above As(NMe2)3, in ωB97X-D3(BJ) and without zero-point energy."]}, "breaking": {"a_threshold_is": "The least energy that an electron has to bring, for two parts at rest in their lowest forms. An ion can appear later than that, since no barrier or rate of breaking is calculated, and attachment happens only at the molecule's resonances, which aren't calculated either. A negative threshold means that the step gives out energy. To break a bond into neutrals or an ion pair, an electron usually has to excite the molecule first, which can take several eV more than the energy given. Only the breaks that are listed were calculated, and another, such as one within a ligand or the loss of H2 or HX, may need less.", "breaks": [{"parts": [{"species": "As(NMe2)2", "name": "bis(dimethylamido)arsenic", "spins": {"As(NMe2)2": "doublet", "As(NMe2)2⁺": "singlet", "As(NMe2)2⁻": "singlet"}, "in_ωB97M-V_eV": {"adiabatic ionisation energy": 5.85, "adiabatic electron affinity": 0.87}}, {"species": "NMe2", "name": "dimethylaminyl radical", "spins": {"NMe2": "doublet", "NMe2⁺": "singlet", "NMe2⁻": "singlet"}, "in_ωB97M-V_eV": {"adiabatic ionisation energy, to NMe2⁺ (rearranged)": 5.76, "adiabatic electron affinity": 0.47}, "notes": ["NMe2⁺ has 1 stretched or broken C–H bond (1.97 Å) and 1 new N–H contact at a bonding distance (1.02 Å).", "In the search's def2-SVP, the lowest form with the neutral's bonds is a triplet 3.2 eV higher, which may not be a minimum."]}], "thresholds": [{"bond dissociation energy at 0 K": "As(NMe2)3 → As(NMe2)2 + NMe2", "eV": {"ωB97M-V": 2.44, "PBE0-D3(BJ)": 2.31, "r²SCAN-D4": 2.15, "B2GP-PLYP-D3(BJ)": 2.45, "CCSD(T)": 2.54}, "agreement": "They agree on its sign, and span 0.39 eV (16% of ωB97M-V's).", "of_which_eV": {"zero-point": -0.17, "spin–orbit": 0.0}}, {"dissociative ionisation": "e⁻ + As(NMe2)3 → As(NMe2)2⁺ + NMe2 + 2 e⁻", "eV": {"ωB97M-V": 8.29, "PBE0-D3(BJ)": 8.16, "r²SCAN-D4": 7.96, "B2GP-PLYP-D3(BJ)": 8.18, "CCSD(T)": 8.31}, "agreement": "They agree on its sign, and span 0.35 eV (4% of ωB97M-V's).", "of_which_eV": {"zero-point": -0.09, "spin–orbit": 0.0}, "dissociation_energy_of_As(NMe2)3⁺_into_these_in_ωB97M-V_eV": 1.02}, {"dissociative ionisation": "e⁻ + As(NMe2)3 → As(NMe2)2 + NMe2⁺ (rearranged) + 2 e⁻", "eV": {"ωB97M-V": 8.19, "PBE0-D3(BJ)": 8.19, "r²SCAN-D4": 8.14, "B2GP-PLYP-D3(BJ)": 8.18, "CCSD(T)": 8.28}, "agreement": "They agree on its sign, and span 0.14 eV (2% of ωB97M-V's).", "of_which_eV": {"zero-point": -0.02, "spin–orbit": 0.0}, "dissociation_energy_of_As(NMe2)3⁺_into_these_in_ωB97M-V_eV": 0.93}, {"dissociative attachment": "e⁻ + As(NMe2)3 → As(NMe2)2⁻ + NMe2", "eV": {"ωB97M-V": 1.57, "PBE0-D3(BJ)": 1.53, "r²SCAN-D4": 1.39, "B2GP-PLYP-D3(BJ)": 1.66, "CCSD(T)": 1.64}, "agreement": "They agree on its sign, and span 0.27 eV (17% of ωB97M-V's).", "of_which_eV": {"zero-point": -0.24, "spin–orbit": 0.0}}, {"dissociative attachment": "e⁻ + As(NMe2)3 → As(NMe2)2 + NMe2⁻", "eV": {"ωB97M-V": 1.97, "PBE0-D3(BJ)": 1.91, "r²SCAN-D4": 1.75, "B2GP-PLYP-D3(BJ)": 1.99, "CCSD(T)": 2.03}, "agreement": "They agree on its sign, and span 0.28 eV (14% of ωB97M-V's).", "of_which_eV": {"zero-point": -0.25, "spin–orbit": 0.0}}, {"ion pair": "e⁻ + As(NMe2)3 → As(NMe2)2⁻ + NMe2⁺ (rearranged) + e⁻", "eV": {"ωB97M-V": 7.33, "PBE0-D3(BJ)": 7.42, "r²SCAN-D4": 7.39, "B2GP-PLYP-D3(BJ)": 7.39, "CCSD(T)": 7.37}, "agreement": "They agree on its sign, and span 0.09 eV (1% of ωB97M-V's).", "of_which_eV": {"zero-point": -0.09, "spin–orbit": 0.0}}]}], "notes": ["In ωB97M-V the lowest dissociative ionisation here is e⁻ + As(NMe2)3 → As(NMe2)2 + NMe2⁺ (rearranged) + 2 e⁻, at 8.19 eV. Another is lower in PBE0-D3(BJ) and r²SCAN-D4.", "Of the thresholds given, the lowest whose ion keeps its own bonds is e⁻ + As(NMe2)3 → As(NMe2)2⁺ + NMe2 + 2 e⁻, at 8.29 eV.", "In ωB97M-V the lowest dissociative attachment here is e⁻ + As(NMe2)3 → As(NMe2)2⁻ + NMe2, at 1.57 eV. It's the lowest in the other methods too."]}, "structures": [{"species": "As(NMe2)3", "spin": "singlet", "in_ωB97X-D3(BJ)": {"parts": [{"part": "As", "count": 1, "Hirshfeld_charge_e": 0.33}, {"part": "NMe2", "count": 1, "distances_Å": {"As–N": 1.86}, "Hirshfeld_charge_e": -0.11}, {"part": "NMe2", "count": 2, "distances_Å": {"As–N": 1.836}, "Hirshfeld_charge_e": -0.11}], "angles_degrees": {"N–As–N": [95, 108]}, "zero_point_energy_eV": 6.778, "atoms_Å": "As 0.000 0.000 0.000; C -2.435 -0.618 1.185; N -1.615 0.512 0.767; C -1.456 1.477 1.848; H -2.527 -1.345 0.366; H -3.445 -0.261 1.448; H -2.024 -1.146 2.071; H -1.006 1.034 2.761; H -2.445 1.881 2.126; H -0.820 2.311 1.523; C -1.829 -0.361 -2.211; N -0.756 -0.907 -1.406; C 0.131 -1.793 -2.133; H -1.456 0.207 -3.086; H -2.452 0.308 -1.602; H -2.472 -1.176 -2.592; H -0.423 -2.669 -2.517; H 0.615 -1.298 -3.000; H 0.926 -2.164 -1.467; C 1.836 1.862 -0.972; N 0.451 1.680 -0.586; C -0.473 2.544 -1.292; H 2.007 1.681 -2.053; H 2.170 2.892 -0.751; H 2.481 1.171 -0.407; H -1.500 2.345 -0.959; H -0.426 2.407 -2.391; H -0.241 3.604 -1.079"}}, {"species": "As(NMe2)3⁺", "spin": "doublet", "⟨S²⟩_in_ωB97M-V": 0.76, "starts_relaxed": {"by the learned potential": 27, "by DFT": 2}, "in_ωB97X-D3(BJ)": {"parts": [{"part": "As", "count": 1, "Hirshfeld_charge_e": 0.5, "Hirshfeld_spin": 0.26}, {"part": "NMe2", "count": 3, "distances_Å": {"As–N": 1.799}, "Hirshfeld_charge_e": 0.17, "Hirshfeld_spin": 0.24}], "angles_degrees": {"N–As–N": [104]}, "zero_point_energy_eV": 6.786, "atoms_Å": "As 0.000 0.000 0.000; C -1.799 -1.358 1.759; N -1.122 -0.117 1.401; C -0.860 0.800 2.511; H -2.057 -1.921 0.854; H -2.726 -1.100 2.295; H -1.186 -1.992 2.422; H -0.270 0.323 3.311; H -1.821 1.133 2.933; H -0.315 1.688 2.155; C 0.528 -2.677 -0.486; N -0.272 -1.529 -0.910; C -0.693 -1.539 -2.306; H -0.084 -3.589 -0.572; H 0.832 -2.566 0.566; H 1.434 -2.801 -1.102; H 0.162 -1.475 -3.002; H -1.219 -2.488 -2.499; H -1.381 -0.707 -2.499; C -1.797 2.147 -0.578; N -0.728 1.272 -1.045; C 0.152 1.843 -2.065; H -1.409 3.039 -0.056; H -2.370 2.487 -1.455; H -2.468 1.597 0.093; H 0.948 1.131 -2.328; H 0.620 2.784 -1.728; H -0.439 2.049 -2.971"}}], "run_times": ["ωB97X-D3(BJ) relaxations of a neutral species, with its vibrations, and its single points in four functionals and with spin–orbit coupling, and its ions at that structure, its Hartree–Fock orbitals and its dipole in small fields, in PySCF (28 atoms): 1,308 s on 16 vCPUs (Intel Xeon).", "CCSD(T) in a quadruple-zeta basis, in PySCF, 2 runs (28 atoms): 3,429 to 19,591 s each on 60 vCPUs (AMD EPYC, Intel Xeon).", "CCSD(T) in a quadruple-zeta basis, in PySCF, with no result as it ran out of memory, 2 runs: 463 to 782 s each on 60 vCPUs (AMD EPYC, Intel Xeon).", "search over the ions' shapes, conformers and spins, with the learned potential OrbMol-v2, 3 runs (9 to 28 atoms): 78 to 198 s each on 4 vCPUs (AMD EPYC).", "ωB97X-D3(BJ) relaxations of a cation, with its vibrations, and its single points in four functionals and with spin–orbit coupling, in PySCF (28 atoms): 2,248 s on 16 vCPUs (AMD EPYC).", "CCSD(T) in a quadruple-zeta basis, in PySCF, with no result as it passed its time limit: 21,604 s on 60 vCPUs (Intel Xeon).", "ωB97X-D3(BJ) relaxations of an anion, in PySCF (28 atoms): 687 s on 16 vCPUs (AMD EPYC).", "ωB97X-D3(BJ) relaxations of a neutral species, with its vibrations, and its single points in four functionals and with spin–orbit coupling, and its ions at that structure, its Hartree–Fock orbitals and its dipole in small fields, in PySCF (19 atoms): 967 s on 8 vCPUs (AMD EPYC).", "CCSD(T) in a quadruple-zeta basis, in PySCF, 6 runs (19 atoms): 427 to 5,392 s each on 16 vCPUs (AMD EPYC, Intel Xeon).", "ωB97X-D3(BJ) relaxations of a cation, with its vibrations, and its single points in four functionals and with spin–orbit coupling, in PySCF (19 atoms): 1,121 s on 8 vCPUs (AMD EPYC).", "ωB97X-D3(BJ) relaxations of an anion, with its vibrations, and its single points in four functionals and with spin–orbit coupling, in PySCF (19 atoms): 1,233 s on 8 vCPUs (AMD EPYC).", "ωB97X-D3(BJ) relaxations of a neutral species, with its vibrations, and its single points in four functionals and with spin–orbit coupling, and its ions at that structure, its Hartree–Fock orbitals and its dipole in small fields, in PySCF (9 atoms): 333 s on 4 vCPUs (AMD EPYC).", "CCSD(T) in a quadruple-zeta basis, in PySCF, 3 runs (9 atoms): 47 to 250 s each on 4 vCPUs (AMD EPYC, Intel Xeon).", "ωB97X-D3(BJ) relaxations of a cation, with its vibrations, and its single points in four functionals and with spin–orbit coupling, in PySCF (9 atoms): 185 s on 4 vCPUs (Intel Xeon).", "ωB97X-D3(BJ) relaxations of an anion, with its vibrations, and its single points in four functionals and with spin–orbit coupling, in PySCF (9 atoms): 236 s on 4 vCPUs (AMD EPYC)."]}